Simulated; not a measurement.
{"formula": "KCuGaF6", "space_group": "Pnma", "property": "orbital make-up of the electronic states", "method": {"name": "r²SCAN+U (U = 3 eV on Cu), with Löwdin's projections of the states", "program": "our DFT code", "known_error": "In our tests on eleven compounds of Cr to Ni, VASP's U, which acts on other orbitals than our DFT code's, gave the d states 1 to 9 points more of the valence edge, in one made the lowest empty state another band's, and moved the d states' centre up by up to 0.4 eV and the anion's p down by up to 0.6 in the five where those were compared, while another choice of orbitals often changes a share by 10 to 60% of itself."}, "notes": ["Our DFT code projects the states on free atoms' orbitals, made orthogonal by Löwdin's method, and our own script averages over energy, so counts and shares are approximate.", "A shell's centre is the mean energy of the middle 80% of its filled states, over all its element's atoms, and its marks are the means around their 10% and 90% points. Its count includes its share of the bonds, so a formally empty shell has one too.", "What a shell has below the lowest energy that is counted, as in the 2s bands of N, O and F, is left out, so its count can be short.", "Energies are from the valence-band top, and states are counted down to −12 eV, or −17 for K 3p and Ga 4s. A shell may have gaps between its marks, so its centre is a mean and needn't be a level. Weight in a distant band can pull a mark far out, and the centre too.", "The U lowers the filled states of the shell that it acts on and raises the empty ones, so these figures depend on its size.", "The shares of the highest filled and the lowest empty state are means over any states that are degenerate with them. Those within 0.3 eV can differ, since a flatter band nearby can outweigh that state.", "The rest of the states lies in shells that aren't named, such as most elements' outer s, or in no orbital, as between the atoms. Most metals' empty p shells aren't projected on, so their neighbours' counts and shares take in part of that weight.", "The remaining notes are on the crystal's structure and ground state.", "A measured crystal that otherwise matches it is reported with a distortion to a lower symmetry, which the calculated one lacks.", "In our tests on five chlorides and bromides, the gap in r²SCAN with a U was up to 1.5 eV too narrow. We have tested no fluoride, whose gap may be several eV too narrow.", "r²SCAN+U can choose the wrong magnetic order, or give one to a crystal that really has none."], "caution": "The crystal's structure or ground state is in some doubt; see the notes after the results.", "structure": {"cell": {"a": 6.703, "b": 7.288, "c": 9.821}, "sites": [["K", "4c", 0.0005, 0.25, 0.3856], ["Cu", "4c", 0.1787, 0.25, 0.7369], ["Ga", "4a", 0, 0, 0], ["F", "4c", 0.0834, 0.25, 0.0219], ["F", "4c", 0.4193, 0.25, 0.834], ["F", "8d", 0.1129, 0.5035, 0.8249], ["F", "8d", 0.2479, 0.5665, 0.0722]], "relaxed_in": "r²SCAN+U (U = 3 eV on Cu)", "starting_structure": "a measured one from the Crystallography Open Database"}, "values": {"filled_shells": {"K 3p": {"electrons_per_atom": 6.0, "centre_eV": -10.36, "lower_mark_eV": -10.4, "upper_mark_eV": -10.3}, "Cu 3d": {"electrons_per_atom": 9.1, "centre_eV": -2.62, "lower_mark_eV": -4.9, "upper_mark_eV": -0.6}, "Ga 4s": {"electrons_per_atom": 0.4, "centre_eV": -6.12, "lower_mark_eV": -6.6, "upper_mark_eV": -4.1}, "Ga 4p": {"electrons_per_atom": 0.6, "centre_eV": -4.07, "lower_mark_eV": -5.5, "upper_mark_eV": -2.4}, "F 2p": {"electrons_per_atom": 5.6, "centre_eV": -2.64, "lower_mark_eV": -4.9, "upper_mark_eV": -1.2}}, "shares_within_0.3_eV_of_the_valence_band_top_percent": {"Cu 3d": 54, "F 2p": 44, "the rest": 2}, "shares_within_0.3_eV_of_the_conduction_band_bottom_percent": {"Cu 3d": 80, "F 2p": 16, "the rest": 4}, "shares_of_the_highest_filled_state_percent": {"Cu 3d": 52, "F 2p": 47, "the rest": 1}, "shares_of_the_lowest_empty_state_percent": {"Cu 3d": 80, "F 2p": 14, "Ga 4s": 1, "the rest": 5}}, "ground_state": {"method": "r²SCAN+U", "program": "our DFT code", "energy_above_hull_meV_per_atom": 0, "magnetic_order": "antiferromagnetic"}, "notes_on_the_results": {"notes": ["The highest energy at which K 3p holds most of the states is −10.27 eV, and the next band begins 3.55 eV above that.", "The remaining notes are on the crystal's structure and ground state.", "The crystal's relaxation began in space group P2_1/c with 36 atoms in the primitive cell, and ended within 0.03 Å of the higher symmetry of space group Pnma.", "The electrons with a U may settle in several states, and this is the lowest that a search found in this cell."]}, "run_times": {"this_property": ["Our DFT code, r²SCAN+U single point with density of states (36 atoms, 48 k-points, 432-point k-mesh for the density of states, spin-polarised): 7.6 min on 16 vCPUs (AMD EPYC)."]}}